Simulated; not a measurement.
{"formula": "Ti8TaNb6", "space_group": "R-3", "property": "electric field gradients and quadrupole couplings", "method": {"name": "r²SCAN", "program": "dft", "known_error": "In our tests on 74 crystals, none a known magnet or with a U, 83 quadrupole couplings lay typically 10% from the measured ones, but small ones can be far off, and in four salts with nearly degenerate d orbitals Fe's Mössbauer splittings were mostly 1.6 to 3 times too large."}, "notes": ["The gradients are for atoms at rest. Vzz is the tensor's principal value of largest size. A coupling is the size of eQVzz/h, for the isotope's tabulated quadrupole moment Q (Stone, IAEA, INDC(NDS)-0833, 2021). A site's number counts its element's sites in the structure's order.", "Spin–orbit coupling is left out, which can move the gradients at and beside Ta. In our tests it moved some heavy elements' by next to nothing, and Bi's in Bi₂Se₃ by over half.", "The gradients are those of the magnetic state, whose order, uneven filling of the orbitals or slight distortion can give a site a gradient or an asymmetry that the structure's symmetry forbids. Where it makes a site's atoms differ, the largest is given. An NQR line leaves out the hyperfine field of that order, which would split it."], "caution": "Some of these results are doubtful; see the notes after them.", "structure": {"cell": {"a": 7.299, "c": 17.386}, "sites": [["Ti", "6c", 0, 0, 0.4196], ["Ti", "18f", 0.0534, 0.2542, 0.1314], ["Ta", "3a", 0, 0, 0], ["Nb", "18f", 0.017, 0.776, 0.7096]], "relaxed_in": "r²SCAN", "starting_structure": "a calculated one from the Alexandria database"}, "values": {"sites": {"Ti1": {"Vzz_1e21_V_per_m2": 0.7, "asymmetry": 0.0, "isotope": "49Ti", "quadrupole_coupling_size_MHz": 4.17, "highest_NQR_line_MHz": 0.894}, "Ti2": {"Vzz_1e21_V_per_m2": 3.28, "asymmetry": 0.59, "isotope": "49Ti", "quadrupole_coupling_size_MHz": 19.6, "highest_NQR_line_MHz": 4.05}, "Ta": {"Vzz_1e21_V_per_m2": -9.18, "asymmetry": 0.0, "isotope": "181Ta", "quadrupole_coupling_size_MHz": 704, "highest_NQR_line_MHz": 151}, "Nb": {"Vzz_1e21_V_per_m2": 6.3, "asymmetry": 0.45, "Vzz_axis": "at 29° to its shortest bond (to Nb)", "isotope": "93Nb", "quadrupole_coupling_size_MHz": 48.8, "highest_NQR_line_MHz": 7.99}}}, "ground_state": {"method": "r²SCAN", "program": "dft", "energy_above_hull_meV_per_atom": 84, "magnetic_order": "antiferromagnetic", "kind_of_order_is_decided_in_this_method": false}, "notes_on_the_results": {"notes": ["By Löwdin's projections, Nb's d orbitals hold 4.48 electrons, and dxy + dx²−y² − (dxz + dyz)/2 − dz² is −0.11, with z along the axis of Vzz. These counts move charge from anions to cations, so they compare only between sites with like neighbours, and to about 0.03 electron. A positive imbalance makes Vzz more positive, but uneven p orbitals, which aren't counted, often outweigh it.", "At Ti1, Ti2 and Ta, a coarser mesh of k-points may change the gradient by up to a quarter, or by 0.04 × 10²¹ V/m² where it is small.", "The remaining notes are on the crystal's structure and ground state.", "The magnetic order is undecided, since the lowest states are too close to rank with confidence. DFT often gives a metal weak moments that the real one lacks, so this one's may not be real."]}, "run_times": {"this_property": ["r²SCAN single point with electric field gradients, 2 runs (30 atoms, spin-polarised): 69 s (108 k-points) and 96 s (196 k-points) on 16 vCPUs.", "r²SCAN single point (30 atoms, 200 k-points, spin-polarised): 69 s on 16 vCPUs (AMD EPYC).", "Together these used 62 vCPU-minutes."]}}